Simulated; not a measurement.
{"formula": "La5CoBi2", "space_group": "Pbam", "property": "electric field gradients and quadrupole couplings", "method": {"name": "r²SCAN+rVV10", "program": "dft", "known_error": "In our tests on 74 crystals, 83 quadrupole couplings of various elements lay typically 10% from the measured ones, and within 25% four times in five, though small ones can be far off."}, "notes": ["The gradients are for atoms at rest. Vzz is the tensor's principal value of largest size. A coupling is the size of eQVzz/h, for the isotope's tabulated quadrupole moment Q (Stone, IAEA, INDC(NDS)-0833, 2021, and for Bi arXiv:2503.19488). A site's number counts its element's sites in the structure's order. The gradients are calculated with harder PAW data than usual, which can change the gradients at elements other than Bi by about a tenth.", "Spin–orbit coupling is left out, which can move the gradients at and beside Bi. In our tests it moved some heavy elements' by next to nothing, and Bi's in Bi₂Se₃ by over half.", "At La1, La2, La3 and Co, a coarser mesh of k-points may change the gradient by up to a quarter, or by 0.04 × 10²¹ V/m² where it is small."], "values": {"sites": {"La1": {"Vzz_1e21_V_per_m2": 16.9, "asymmetry": 0.62, "isotope": "139La", "quadrupole_coupling_size_MHz": 84.2, "highest_NQR_line_MHz": 17.3}, "La2": {"Vzz_1e21_V_per_m2": 12.9, "asymmetry": 0.01, "isotope": "139La", "quadrupole_coupling_size_MHz": 64.1, "highest_NQR_line_MHz": 13.7}, "La3": {"Vzz_1e21_V_per_m2": -4.83, "asymmetry": 0.76, "isotope": "139La", "quadrupole_coupling_size_MHz": 24.1, "highest_NQR_line_MHz": 4.84}, "Co": {"Vzz_1e21_V_per_m2": 15.3, "asymmetry": 0.25, "isotope": "59Co", "quadrupole_coupling_size_MHz": 155, "highest_NQR_line_MHz": 33.1}, "Bi": {"Vzz_1e21_V_per_m2": 9.31, "asymmetry": 0.65, "Vzz_axis": "towards a neighbouring La", "isotope": "209Bi", "quadrupole_coupling_size_MHz": 95.0, "highest_NQR_line_MHz": 15.3}}}, "structure": {"cell": {"a": 8.36, "b": 12.666, "c": 4.77}, "sites": [["La", "2a", 0, 0, 0], ["La", "4g", 0.1059, 0.3175, 0], ["La", "4h", 0.2029, 0.5568, 0.5], ["Co", "2c", 0, 0.5, 0], ["Bi", "4h", 0.095, 0.8221, 0.5]], "relaxed_in": "r²SCAN+rVV10", "starting_structure": "a calculated one from the Alexandria database"}, "ground_state": {"method": "r²SCAN+rVV10", "program": "dft", "energy_above_hull_meV_per_atom": 0, "magnetic_order": "none"}, "notes_on_the_results": {"notes": ["By Löwdin's projections, Bi's p orbital along the axis of Vzz holds 1.26 electrons, and the two across it 1.26 each on average. These counts move charge from anions to cations, so they compare only between sites with like neighbours, and to about 0.03 electron. In our tests an imbalance of under 0.2 electron followed the gradient poorly."]}, "run_times": {"this_property": ["r²SCAN+rVV10 single point with electric field gradients, 2 runs (16 atoms, 800 eV cutoff): 57 s (180 k-points) and 69 s (384 k-points) on 16 vCPUs (AMD EPYC).", "r²SCAN+rVV10 single point (16 atoms, 180 k-points): 38 s on 16 vCPUs (AMD EPYC).", "Together these used 44 vCPU-minutes."]}}